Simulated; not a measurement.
{"formula": "KLuAgTe3", "space_group": "P2_1/m", "property": "relaxed structure and formation energy", "method": {"name": "r²SCAN+rVV10", "program": "dft"}, "notes": ["A learned potential took the relaxation's first steps, and DFT finished it. No distortion of lower symmetry was looked for, except any that an order of spins or orbitals brings, so the crystal may be unstable against one.", "The values with spin–orbit coupling rest on a further run, with no atom moved. All the others leave it out.", "The hull is built from a list of measured and predicted phases of these elements, in the same method. Most of those were relaxed by a learned potential and then loosely by DFT, which in a few left the potential's cell as it was.", "In our tests the cohesive energies of 22 transition metals missed by 0.4 eV per atom on average, and a compound carries its elements' errors in proportion.", "The states at the Fermi level are averaged over about 0.1 eV.", "A label such as Te1 counts that element's sites, in the structure's order.", "The formation energy is relative to bcc K, fcc Ag, hcp Lu (ferromagnetic in r²SCAN+rVV10, unlike the real metal; the moments lower that metal by about 25 meV per Lu atom) and trigonal Te.", "Our list of phases has no other structure of this formula, so none was compared."], "structure": {"cell": {"a": 9.45, "b": 4.221, "c": 10.339, "beta": 110.32}, "sites": [["K", "2e", 0.2061, 0.25, 0.2479], ["Ag", "2e", 0.0765, 0.25, 0.5958], ["Lu", "2e", 0.6763, 0.25, 0.1503], ["Te", "2e", 0.1108, 0.25, 0.874], ["Te", "2e", 0.5472, 0.25, 0.8391], ["Te", "2e", 0.7554, 0.25, 0.4592]], "relaxed_in": "r²SCAN+rVV10", "before_relaxation": {"source": "a calculated one from the Alexandria database", "space_group": "P2_1/m", "cell": {"a": 9.644, "b": 4.27, "c": 10.605, "beta": 111.42}, "sites": [["K", "2e", 0.2067, 0.25, 0.2467], ["Ag", "2e", 0.0776, 0.25, 0.5986], ["Lu", "2e", 0.6756, 0.25, 0.1506], ["Te", "2e", 0.1153, 0.25, 0.8735], ["Te", "2e", 0.5462, 0.25, 0.842], ["Te", "2e", 0.7582, 0.25, 0.4565]]}}, "values": {"formation_energy_eV_per_atom": -1.015, "energy_above_hull_meV_per_atom": 55, "cohesive_energy_eV_per_atom": 3.71, "band_gap_eV": 0.0, "states_at_fermi_level_per_eV_per_atom": 0.35, "unenhanced_sommerfeld_coefficient_mJ_per_K2_per_mol_of_atoms": 0.82, "density_g_per_cm3": 6.05, "volume_Å3_per_atom": 32.23, "magnetic_order": "none", "formation_energy_with_spin_orbit_eV_per_atom": -1.017, "band_gap_with_spin_orbit_eV": 0.0, "states_at_fermi_level_with_spin_orbit_per_eV_per_atom": 0.34, "dimensions_of_bonding": 3, "is_polar": false, "nearest_neighbours_Å": {"Ag–Te": 2.78, "Lu–Te": 2.99, "K–Te": 3.49}, "neighbours": {"K": "7 Te at 3.49 to 3.65 Å", "Ag": "4 Te (1 at 2.78, 2 at 2.82 and 1 at 2.87 Å), 2 Ag at 2.91 Å and 2 Lu at 3.54 Å [AgTe₄ tetrahedron, angles 97 to 118°]", "Lu": "6 Te (2 at 2.99, 2 at 3.01 and 2 at 3.02 Å) and 2 Ag at 3.54 Å [LuTe₆ octahedron, angles 83 to 99°]", "Te1": "1 Ag at 2.78 Å, 2 Lu at 2.99 Å and 3 K (2 at 3.52 and 1 at 3.65 Å)", "Te2": "3 Lu (2 at 3.01 and 1 at 3.02 Å) and 2 K at 3.49 Å", "Te3": "3 Ag (2 at 2.82 and 1 at 2.87 Å), 1 Lu at 3.02 Å and 2 K at 3.60 Å"}, "lowest_mixture_of_other_formulas": [{"formula": "KLuTe2", "space_group": "R-3m", "share_of_atoms": 0.667, "formation_energy_eV_per_atom": -1.574, "structure_is_by_analogy": true}, {"formula": "Ag2Te", "space_group": "P2_1/c", "share_of_atoms": 0.25, "formation_energy_eV_per_atom": -0.081, "structure_is_from": "the Materials Project"}, {"formula": "Te", "share_of_atoms": 0.083}], "energy_above_that_mixture_meV_per_atom": 55}, "notes_on_the_results": {"notes": ["Through its 4 Te, Ag shares edges with 2 Ag and 2 Lu, and corners with 2 Ag (Ag–Te–Ag 97°) and 1 Lu. Through its 6 Te, Lu shares edges with 2 Ag and 4 Lu, and a corner with 1 Ag. That count leaves out K.", "No lower state came from starting with parallel spins."], "on_the_method": {"known_error": "On compounds with a large volume per atom in our tests, it missed measured formation enthalpies by 0.06 eV per atom and volumes by 1.7% on average. Its competing phases and elements may have used any of our builds. Put on one zero, their energies agreed within 0.13 meV per atom in nine of ten, but about one magnetic run in fifty ended in another state."}}, "run_times": {"relaxation_and_ground_state": ["The learned potential PET-MAD, first guess at the structure, which DFT may not use (12 atoms): 13 s on 4 vCPUs (AMD EPYC).", "r²SCAN+rVV10 single point (12 atoms, 24 k-points, spin-polarised): 27 s on 4 vCPUs (Intel Xeon).", "r²SCAN+rVV10 single point, 4 runs (12 atoms): from 8 s (100 k-points, light settings) to 21 s (240 k-points) on 16 vCPUs (Intel Xeon), summing to 59 s.", "r²SCAN+rVV10 relaxation (12 atoms, 100 k-points, 6 steps): 18 s on 16 vCPUs (Intel Xeon).", "r²SCAN+rVV10 single point with band energies (12 atoms, 120 k-points, bands at 190 k-points): 37 s on 16 vCPUs (Intel Xeon).", "r²SCAN+rVV10 single point with density of states (12 atoms, 48 k-points, 384-point k-mesh for the density of states): 30 s on 16 vCPUs (Intel Xeon).", "r²SCAN+rVV10+SOC single point with density of states (12 atoms, 48 k-points, 384-point k-mesh for the density of states): 67 s on 16 vCPUs (Intel Xeon).", "Together these used 59 vCPU-minutes."]}}